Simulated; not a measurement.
{"formula": "K2SiF6", "space_group": "P6_3mc", "property": "spontaneous polarisation and its reversal", "method": {"name": "r²SCAN, by the Berry phase along a path from a relaxed non-polar structure, at 0 K", "program": "The DFT code, with our own scripts for that structure, the path, the branch and the barrier", "known_error": "No measurement tests this route's polarisation, but those of 22 ferroelectric phases were typically 28% from the measured ones in our tests."}, "notes": ["The polarisation by this route is the change from the reference, a non-polar structure halfway to the reversed crystal, on the one branch that the Berry phase follows over 7 points of a path from there to the crystal, which are interpolated and not relaxed. It is the charge that this route carries, and one that moves other atoms, or turns whole molecules, can give another size or the opposite sign.", "The reference was relaxed with its symmetry held, and is given with its own axes, origin and order of sites.", "The shifts of the crystal's sites run from the reference to the crystal, and are measured from the mean of the F atoms.", "The reference is the top of the path. Another route could be easier.", "The ideal field comes from the path's steepest slope of the energy against the polarisation, with the whole crystal turning over at once. Real crystals switch at far lower fields, by moving the walls between domains, if they don't break down first.", "Of four far references that were found, DFT was given only the two that a learned potential, PET-OMat, chose after relaxing each itself. No value here is the potential's.", "References were sought only in the crystal's primitive cell. An antipolar order that needs a larger cell wasn't tried, and could lie far lower, even below the crystal.", "The remaining notes are on the crystal's structure and ground state.", "The gap of a halide in r²SCAN is typically 25 to 35% too narrow, by our tests."], "caution": "Some of these results are doubtful; see the notes after them.", "structure": {"cell": {"a": 5.596, "c": 9.142}, "sites": [["K", "2a", 0, 0, 0], ["K", "2b", "1/3", "2/3", 0.2214], ["Si", "2b", "1/3", "2/3", 0.8393], ["F", "6c", 0.1887, 0.8113, 0.7351], ["F", "6c", 0.4756, 0.5244, 0.9479]], "relaxed_in": "r²SCAN", "starting_structure": "a measured one from the Crystallography Open Database"}, "values": {"spontaneous_polarisation_μC_per_cm2": null, "switching_barrier_upper_bound_meV_per_atom": 643, "polar_well_depth_upper_bound_meV_per_atom": 46.1, "ideal_switching_field_upper_bound_MV_per_cm": 201, "polarisation_by_this_route_μC_per_cm2": 62.8, "its_components_along_the_axes_μC_per_cm2": {"c": 62.8}, "quanta_between_branches_μC_per_cm2": {"c": 59.1}, "shifts_along_the_polarisation_Å": {"K1": 0.31, "K2": 0.04, "Si": 1.12, "F1": 0.17, "F2": -0.17}, "reference_band_gap_eV": 4.03, "reference_energy_above_the_crystal_meV_per_atom": 643, "reference_structure": {"space_group": "P6_3/mmc", "cell": {"a": 5.881, "c": 7.743}, "sites": [["K", "2a", 0, 0, 0], ["K", "2c", "1/3", "2/3", 0.25], ["Si", "2d", "1/3", "2/3", 0.75], ["F", "6g", 0.5, 0, 0], ["F", "6h", 0.8201, 0.6402, 0.25]]}}, "ground_state": {"method": "r²SCAN", "program": "dft", "energy_above_hull_meV_per_atom": 0, "magnetic_order": "none"}, "notes_on_the_results": {"notes": ["The polarisation is given as this route's and not as the crystal's, since the route breaks covalent bonds of F and Si, and so doesn't show that a field could reverse the crystal.", "The path has a gap at every point that was calculated.", "The search went on to far references, which take a large shear, or a shift of over 1.2 Å for some atom or 0.56 Å as a root mean square. Their paths' values are printed only for comparison, since a real crystal may well not switch by so long a route.", "A far one, in space group P-31c, lies 46.1 meV per atom above the crystal, which is lower than any near one, and so sets the depth of the polar well. Its unrelaxed path's barrier is 46.1 meV per atom, and it carries 25.8 μC/cm²."]}, "run_times": {"this_property": ["r²SCAN relaxation, 4 runs (18 atoms, 48 k-points): from 10 s (2 steps) to 15 s (8 steps) on 4 vCPUs (AMD EPYC), summing to 47 s.", "r²SCAN relaxation, 3 runs (18 atoms): from 8 s (48 k-points, 3 steps) to 18 s (48 k-points, 14 steps) on 16 vCPUs (AMD EPYC), summing to 36 s.", "r²SCAN single point, 2 runs (18 atoms): 11 s (245 k-points) and 14 s (180 k-points) on 4 vCPUs (AMD EPYC).", "r²SCAN single point with band energies, 2 runs (18 atoms, 48 k-points): 6 s (bands at 52 k-points) and 9 s (bands at 50 k-points) on 16 vCPUs (AMD EPYC).", "r²SCAN single point with band energies, 2 runs (18 atoms, 48 k-points): 7 s (bands at 3 k-points) and 11 s (bands at 15 k-points) on 4 vCPUs (AMD EPYC).", "r²SCAN single point with Berry-phase polarisation, 18 runs (18 atoms): from 8 s (100 k-points) to 15 s (75 k-points) on 4 vCPUs (AMD EPYC), summing to 3.9 min.", "The learned potential PET-OMat, screening of polarisation-switching paths (18 atoms, 4 paths): 79 s on 4 vCPUs (AMD EPYC).", "Together these used 40 vCPU-minutes."]}}